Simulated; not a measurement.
{"property": "capture of carriers at a defect's level", "host": "α-quartz SiO₂", "formula": "SiO2", "space_group": "P3_221", "defect": "Ga on a site of Si next to Mg on a site of Si", "symbol": "Ga_Si–Mg_Si", "level": "(0/-1)", "series": ["Capture at the levels of Ga_Si–Mg_Si in α-quartz SiO₂", "Capture at the (0/-1) level of Ga_Si in α-quartz SiO₂, alone and with a neighbouring defect", "Capture at the (0/-1) level of Mg_Si in α-quartz SiO₂, alone and with a neighbouring defect"], "method": "Every value is calculated by DFT, and not measured, in our plane-wave PAW DFT code. Each is under its method's name: the screened hybrid HSE06; DD-r²SCAN, which is r²SCAN with a share of 1/ε∞ = 0.417 of unscreened exact exchange; the middle-range hybrid HISS; or plain r²SCAN, whose gap is too narrow. The cell has 144 sites, on r²SCAN's lattice, with one mean-value k-point and smooth cutoffs centred on 510 eV (HSE06 and HISS) and 540 eV (DD-r²SCAN and r²SCAN). Each charge's start came from a search of many sites, shapes and spins in r²SCAN and HSE06, on an earlier build. HSE06 relaxed those starts. To find two states that a downhill path joins, one charge's structure is then given the other charge and relaxed. Each method relaxed both states at those spins, and followed each along the line through the minima, with closed shells kept unpolarised. Lower electronic states were searched for at both minima's structures, and not at the other points. The points take a looser SCF tolerance than the default, which moved a test's energy by under 0.2 meV. Where the carrier leaves its orbital on the defect, the difference of the two curves is extended as a straight line. Levels have Kumagai and Oba's correction (Phys. Rev. B 89, 195205), and count from that method's own band edges. The ions beyond the cell are added, as a second vibration that a point charge displaces, to the relaxation energies, Huang–Rhys factors, light, barriers and cross-sections. Cross-sections follow Alkauskas, Yan and Van de Walle (Phys. Rev. B 90, 075202), on each method's anharmonic curves. All take HSE06's electron–phonon coupling with the bands within 26 meV of the edge, uncorrected for the cell's charge, and a point charge's Sommerfeld factor at HSE06's harmonic mean mass. That analysis is by our own code. There is no spin–orbit coupling, dispersion term, vibrational entropy or narrowing of the gap by vibrations.", "lab_check": {"result": "This kind missed most of the marks that were set before it was compared with measurements. Only its levels passed. The figures are HSE06's, mostly for Si, Ge and GaN, and no gate oxide or silicon nitride was checked.", "levels": "Passed in HSE06 and DD-r²SCAN, and missed in the other two. 55 of 57 were found, and missed by 0.13 eV on average (10% of the gap), and by up to 0.67. DD-r²SCAN's missed by 0.13, HISS's by 0.18 and r²SCAN's by 0.28. Differences within a host missed by 0.14 eV, which is 90% of their mean size, though those over 0.2 eV had the right sign in 93% of pairs. The only three in oxides (Ga₂O₃ and ZnO) were all about 0.4 eV too shallow (34 to 71% of their depth). HSE06's gaps of GaN and AlN are 8% too narrow, and the other hybrids' 5 to 16% too wide. Oxides' gaps may be further off.", "relaxation_energies": "Missed. 20 were too large by 0.17 eV on average (53% of the measured mean), as an offset and not a factor, and the other hybrids' were larger still. In GaN about 0.07 eV of that comes from how the measured ones are defined. Changes within a host were good to 28%, and those over 0.1 eV had the right sign in 96% of pairs. Ten phonon energies were 37% too low, largely as they leave out the ions beyond the cell.", "light": "Missed. All 16 energies were too low, by 0.45 eV on average (17%; DD-r²SCAN's missed by 12% and HISS's by 11%) and by up to 1.3 in ZnO, though changes over 0.2 eV within a host all had the right sign. Ten widths in GaN were within 11% on average, but their order was unreliable.", "cross_sections": "Missed badly. 30 of 44 got a value. The 16 that release under three times their relaxation energy were off by a median factor of 10, and by up to 10⁵. The other 14 were off by a median factor of about 6,000, and by up to 10¹⁰ or more, nearly all too low, as were all 7 at attractive centres.", "barriers": "Missed. The cross-sections' own had a value for only 11, which missed by 0.02 eV on average, or as much as their size. Of the 16 classical barriers on the curves, 8 were under 0.1 eV, and the rest were 0.12 to 2.3 eV. So a high barrier or a small cross-section here doesn't show that the real capture is slow."}, "known_error": "A random sample, of 69 levels of 25 defects, was repeated in HSE06 in a cell about twice as large, at one k-point. In gaps over 2 eV the levels moved by 0.3% of the gap on average, the relaxation energies by 1.5% of their mean and the barriers by 5% of theirs. In narrower gaps those were 1.3%, 7% and 27%, the last mostly in a few cases. Cross-sections typically moved under twofold, but at worst by over 10⁵ (in Ge). By the later, fuller set of those repeats, about one in nine distances between the minima, and one in seven Huang–Rhys factors, moved by 10% or more. Searching 26 crossings in all coordinates changed their barriers by about 20% of their mean, and lowered 5 by over 0.1 eV. In a small cell, VASP's HSE06 repeated 172 sums of the two relaxation energies to 0.3% of their mean in the wider gaps, and to 0.5% in the narrower. In one more it ended in another electronic state, and was 55% higher. A barrier that rests on an extended curve is rough. Searching 61 defects again, with three times the random moves, found a lower state at 7 of their 183 stable charges (4%).", "definitions": "Q is the mass-weighted distance along the straight line from the higher charge's minimum (x = 0) to the lower's (x = 1). A charge's relaxation energy is its energy at the other's structure above its own minimum. Its phonon energy is from the cell's curvature along Q about that minimum, and its Huang–Rhys factor counts the phonons in its relaxation. A barrier on the curves is the least classical energy at which the two states meet, with the carrier at its band's edge. Tunnelling or a crossing off the line can make a real activation energy far lower, and a repulsive centre's field adds to it. Marcus's is (released − λ)²/4λ, for the mean relaxation energy λ, where the two are within twofold. A capture is inverted if it releases more than the final charge's relaxation energy. Light's energies are vertical ones, between the level and that band's edge. They're given where they lie in the gap and both charges keep the carrier on the defect, and don't show that it glows. A width is at half height, for a Gaussian. It takes one vibration along the line for all those in the cell, and so is narrower than they would give wherever soft and stiff ones both take part. A cross-section is for direct capture by many phonons alone, into one final structure, and is the coefficient over √(3kT/m), with the density-of-states mass. It leaves out capture through excited or hydrogen-like states, other vibrations, Auger capture and light, so a real one can be far larger. The carrier is taken to be in its band, though many oxides trap holes by themselves. A host's atom between the sites, with an empty site beside it, has sometimes just swung aside by about 1 Å, with its bonds whole. A small v is a vacancy.", "notes_with_values_in_HSE06_unless_they_name_another_method": ["Some of these results are doubtful; see the notes after them."], "band_gap_eV": {"HSE06": 7.82, "DD-r²SCAN": 10.58, "HISS": 8.97, "r²SCAN": 6.61}, "level_above_valence_band_eV": {"HSE06": 2.64, "DD-r²SCAN": 4.24, "HISS": 3.22, "r²SCAN": 1.73}, "distance_between_the_minima_u½Å": {"HSE06": 12.69, "DD-r²SCAN": 13.74, "HISS": 13.34, "r²SCAN": 12.5}, "longest_move_of_an_atom_Å": {"HSE06": 1.14, "DD-r²SCAN": 1.19, "HISS": 1.17, "r²SCAN": 1.14}, "part_of_each_relaxation_energy_from_ions_beyond_the_cell_eV": 0.33, "states": [{"charge": 0, "net_spin_μB": 1, "structure_in_HSE06": "One O lies between the sites, with 1 O at 1.32 Å and 1 Mg at 2.13 Å. One Mg lies between the sites, with 4 O at 1.83 to 2.28 Å. One Ga lies between the sites, with 4 O at 1.75 to 2.20 Å. A 4-fold site of Si is empty, 2.51 Å from the O, 2.78 Å from the Mg and 1.18 Å from the Ga. A 4-fold site of Si is empty, 1.33 Å from the O, 1.25 Å from the Mg and 4.19 Å from the Ga. A 2-fold site of O is empty, 1.28 Å from the O, 1.50 Å from the Mg and 2.79 Å from the Ga.", "relaxation_energy_eV": {"HSE06": 1.95, "DD-r²SCAN": 2.37, "HISS": 2.39, "r²SCAN": 1.28}, "phonon_energy_meV": {"HSE06": 21, "DD-r²SCAN": 22, "HISS": 21, "r²SCAN": 21}, "Huang_Rhys_factor": {"HSE06": 80.0, "DD-r²SCAN": 96.0, "HISS": 100.0, "r²SCAN": 47.0}}, {"charge": -1, "net_spin_μB": 0, "structure_in_HSE06": "One Mg lies 0.63 Å from a 4-fold site of Si, with 4 O at 1.80 to 2.02 Å. One Ga lies 0.38 Å from a 4-fold site of Si, with 4 O at 1.76 to 1.97 Å. Those two atoms are 3.14 Å apart. Of the host's other atoms, these have drawn together: O–O from 2.65 to 1.47 Å.", "relaxation_energy_eV": {"HSE06": 3.11, "DD-r²SCAN": 3.34, "HISS": 3.27, "r²SCAN": 3.03}, "phonon_energy_meV": {"HSE06": 31, "DD-r²SCAN": 32, "HISS": 31, "r²SCAN": 31}, "Huang_Rhys_factor": {"HSE06": 93.0, "DD-r²SCAN": 97.0, "HISS": 97.0, "r²SCAN": 90.0}}], "electron_capture": {"reaction": "Ga_Si–Mg_Si(0) + e⁻ → Ga_Si–Mg_Si(-1)", "centre": "neutral", "energy_released_eV": {"HSE06": 5.19, "DD-r²SCAN": 6.34, "HISS": 5.75, "r²SCAN": 4.88}, "barrier_on_the_curves_eV": {"DD-r²SCAN": "over 2.5", "HISS": "over 2.5"}, "Marcus's_barrier_eV": {"HSE06": 0.7, "DD-r²SCAN": 1.06, "HISS": 0.75}, "emitted_light_eV": {"HSE06": 2.08, "DD-r²SCAN": 2.99, "HISS": 2.48, "r²SCAN": 1.85}, "its_width_at_0_K_eV": {"HSE06": 0.53, "DD-r²SCAN": 0.52, "HISS": 0.53, "r²SCAN": 0.52}, "absorbed_light_that_frees_the_carrier_eV": {"HSE06": 7.13, "DD-r²SCAN": 8.71, "HISS": 8.14, "r²SCAN": 6.16}, "doubts_on_the_cross_section": "The coupling along the line is very weak, as it is where symmetry forbids it, so other vibrations, or a band just past the edge, may carry the capture.", "direct_multiphonon_cross_section_at_300_K_cm²": {"HSE06": "under 1e-24", "DD-r²SCAN": "under 1e-24", "HISS": "under 1e-24", "r²SCAN": "under 1e-24"}, "in_HSE06": {"coupling_eV_per_u½Å": 0.001, "coupling_taken_at": "Ga_Si–Mg_Si(0)", "Sommerfeld_factor_at_300_K": 1.0}}, "hole_capture": {"reaction": "Ga_Si–Mg_Si(-1) + h⁺ → Ga_Si–Mg_Si(0)", "centre": "attractive", "energy_released_eV": {"HSE06": 2.64, "DD-r²SCAN": 4.24, "HISS": 3.22, "r²SCAN": 1.73}, "barrier_rests_on_an_extended_curve_in": "HSE06, DD-r²SCAN, HISS and r²SCAN", "barrier_on_the_curves_eV": {"HSE06": "0.2 to 0.3, by where the extension begins"}, "Marcus's_barrier_eV": {"HSE06": 0.0, "DD-r²SCAN": 0.17, "HISS": 0.01}, "emitted_light_eV": {"HSE06": 0.69, "DD-r²SCAN": 1.87, "HISS": 0.83, "r²SCAN": 0.45}, "its_width_at_0_K_eV": {"HSE06": 0.48}, "absorbed_light_that_frees_the_carrier_eV": {"HSE06": 5.75, "DD-r²SCAN": 7.59, "HISS": 6.49, "r²SCAN": 4.75}, "no_cross_section": "No usable electron–phonon coupling was obtained."}, "agreement_between_methods": {"the_level_lies": {"in the gap's lower half": "HSE06, DD-r²SCAN, HISS and r²SCAN"}, "the_lower_barrier_on_the_curves_is": {"the hole's": "DD-r²SCAN, HISS and r²SCAN"}, "the_electron's_capture_is": {"inverted": "HSE06, DD-r²SCAN, HISS and r²SCAN"}, "the_hole's_capture_is": {"inverted": "HSE06, DD-r²SCAN, HISS and r²SCAN"}, "range_of_λ_among_the_hybrids_as_percent_of_its_mean": 12}, "atoms_in_HSE06": {"orbital_that_takes_the_carrier": "By Löwdin's projections at x = 0.5 and one k-point, which can make like atoms differ, it has 60% on O1 (mostly p) and 31% on O2 (mostly p), and 0% on the half of the atoms that is furthest from the defect.", "bonds_and_near_distances_that_change_most_Å_from_0_to_-1": ["O8–Ga1 2.204 → 3.805", "O1–Ga1 3.563 → 1.969", "O2–Mg1 2.798 → 2.024", "O9–Mg1 2.281 → 2.967", "O2–O1 1.315 → 1.474", "O1–Mg1 2.131 → 1.978"], "columns": "atom | place at x = 0, in Å from the defect's middle | move to x = 1, in Å | moments at x = 0 and 1, in μB | Bader charges likewise", "nearest_atoms": ["O1 | -0.25 -0.48 -1.25 | 0.54 0.29 0.24 | 0.63 0.00 | -0.26 -0.71", "Mg1 | -1.27 0.98 -0.08 | -0.21 -0.40 -0.48 | 0.01 0.00 | 1.77 1.76", "Ga1 | 1.83 -0.66 1.64 | -0.68 0.13 -0.91 | 0.00 0.00 | 2.02 2.03", "O2 | -1.17 -1.09 -1.96 | 0.39 0.08 0.35 | 0.32 0.00 | -0.61 -0.92", "O3 | 1.17 0.94 2.13 | -0.15 -0.01 -0.31 | 0.00 0.00 | -1.52 -1.54", "O4 | 2.79 -0.65 0.18 | 0.06 -0.06 0.05 | 0.00 0.00 | -1.53 -1.52", "O5 | 0.54 -1.85 1.55 | -0.19 -0.10 -0.17 | 0.00 0.00 | -1.50 -1.52", "O6 | -1.75 1.89 -1.58 | -0.18 0.03 -0.08 | 0.00 0.00 | -1.66 -1.67", "O7 | -2.36 -0.34 0.62 | -0.04 -0.06 0.07 | 0.00 0.00 | -1.65 -1.66", "O8 | 3.40 -1.02 3.14 | 0.34 -0.10 0.32 | 0.00 0.00 | -1.64 -1.68", "O9 | -1.97 2.56 1.41 | -0.13 0.08 0.07 | 0.00 0.00 | -1.70 -1.68"]}, "curves_in_HSE06": {"columns": "x | Q in u½Å | the cell's energy in eV above its own minimum, of Ga_Si–Mg_Si(0) | of Ga_Si–Mg_Si(-1). Brackets mark a point that the curve leaves out, as one charge's electrons are changing their state there or before it, and a dash one that wasn't obtained.", "points": ["-0.39 | -4.89 | 2.699 | 6.819", "-0.32 | -4.02 | 1.481 | 5.380", "-0.24 | -2.98 | 0.654 | 4.279", "-0.16 | -2.05 | 0.257 | 3.624", "0.00 | 0.00 | 0.000 | 2.777", "0.10 | 1.27 | 0.059 | 2.451", "0.20 | 2.54 | 0.199 | 2.188", "0.30 | 3.81 | 0.382 | 1.947", "0.40 | 5.08 | 0.582 | 1.696", "0.50 | 6.34 | 0.785 | 1.414", "0.60 | 7.61 | 0.986 | 1.096", "0.70 | 8.88 | 1.184 | 0.750", "0.80 | 10.15 | 1.359 | 0.407", "0.90 | 11.42 | 1.489 | 0.125", "1.00 | 12.69 | 1.615 | 0.000", "1.11 | 14.10 | (1.937) | 0.247", "1.17 | 14.82 | – | 0.639", "1.23 | 15.66 | – | 1.453", "1.29 | 16.43 | – | 2.664"]}, "host_crystal": {"primitive_cell_Å": ["4.9192 0.0000 0.0000", "-2.4596 4.2602 0.0000", "0.0000 0.0000 5.4160"], "supercell_matrix": [[-2, 1, 0], [-2, -3, 0], [2, 1, 2]], "nearest_image_Å": 13, "means_over_directions_in_r²SCAN": {"optical_permittivity": 2.4, "static_permittivity": 4.5, "mean_longitudinal_optical_phonon_meV": 124}, "masses_of_one_band_and_valley_in_HSE06": {"electron": {"density_of_states": 0.49, "harmonic_mean": 0.49}, "hole": {"density_of_states": 4.2, "harmonic_mean": 3.0}}}, "notes_on_the_results": {"notes_with_values_in_HSE06_unless_they_name_another_method": ["In Ga_Si–Mg_Si(0), Mg has left its site.", "In Ga_Si–Mg_Si(0), Ga has left its site.", "In HSE06 and r²SCAN the carrier moves to other atoms on the way to the valence band, and the curves follow it. Its first orbital might give a lower barrier.", "In HSE06, DD-r²SCAN, HISS and r²SCAN an atom moves by over 0.6 Å, so one straight vibration describes the change only roughly.", "In DD-r²SCAN and HISS the bound on the electron's barrier holds only on this straight line. Two parabolas with the mean relaxation energy would cross at under half that height, so a bent path may be far lower.", "In DD-r²SCAN and HISS the carrier changes its orbital on the defect between the minima. The curves keep to one orbital, so barriers beyond that change are less sure.", "A level that involves a strongly relaxed state can depend on the cell. "]}, "run_times": ["HSE06 relaxation and search for lower electronic states in our DFT code, 3 runs (144 atoms): 18 to 35 s each on one H100.", "HSE06 in our DFT code: both charges' relaxations, the points of both curves, and the searches for lower electronic states (144 atoms): 238 s on one H100.", "HSE06 relaxation of the perfect supercell, and band edges in the primitive cell, in our DFT code (144 atoms): 15 s on one H200.", "HSE06 electron–phonon couplings with the band edges in our DFT code (144 atoms): 81 s on one H100.", "DD-r²SCAN in our DFT code: both charges' relaxations, the points of both curves, and the searches for lower electronic states (144 atoms): 272 s on one H100.", "DD-r²SCAN relaxation of the perfect supercell, and band edges in the primitive cell, in our DFT code (144 atoms): 14 s on one H200.", "HISS in our DFT code: both charges' relaxations, the points of both curves, and the searches for lower electronic states (144 atoms): 338 s on one H100.", "HISS relaxation of the perfect supercell, and band edges in the primitive cell, in our DFT code (144 atoms): 24 s on one H200.", "r²SCAN in our DFT code: both charges' relaxations, the points of both curves, and the searches for lower electronic states (144 atoms): 740 s on 32 vCPUs (AMD EPYC 9755).", "r²SCAN relaxation of the perfect supercell, and band edges in the primitive cell, in our DFT code (144 atoms): 10 s on 32 vCPUs (AMD EPYC)."]}